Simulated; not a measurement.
{"subject": "Diffusion of one Y adatom on V(110)", "series": ["Adatoms on V(110), in which the adatom changes", "Y adatoms on metals' bcc (110) faces, in which the substrate's metal changes"], "substrate": "The cell has V₆₄ and one adatom, in 10.25 × 10.25 Å at 109°, and is 21.7 Å high. It was cut from the bcc crystal (a = 2.959 Å in PBEsol), with close-packed rows along x, and its lowest 32 atoms are held. The clean slab was relaxed in each semilocal method, also from one random shake, which found nothing lower by over 0.02 eV. No other reconstruction was tried, whatever the real face does.", "method": {"PBEsol": "Plane-wave PAW in the DFT code, with a cutoff of 420 eV (the middle of a smooth one), 3 × 3 k-points centred on Γ, Gaussian smearing of 0.15 eV extrapolated to zero, and a dipole correction. Sites and saddles were run without spin, unless a test of each found a lower magnetic state. Each site and saddle is converged to 0.03 eV/Å on DFT's own forces, and each saddle's DFT curvature along its path is negative or nearly zero, unless a doubt says otherwise. Forces had an SCF tolerance of 1e-6 eV an atom, which is looser than the default. Each energy had the default, and the program's search for lower electronic states. In a magnetic slab that search keeps the order of the slab's moments.", "r²SCAN+rVV10": "Converged in the same way at its own lattice constant (+0.6%), with a cutoff of 450 eV. PBEsol's points didn't give its barriers, so it had a search of its own, from those paths.", "RPBE": "Converged in the same way at its own lattice constant (+2.1%), with a cutoff of 420 eV. Its points began at PBEsol's, and it had no search of its own for other sites or paths.", "search": "The learned potential PET-OMat-S v1.0.0 and then PET-MAD-S v1.6.0, corrected to this case's 34 PBEsol points, proposed the structures. From 6 unlike places it found 3 sites and traced 1 path between sites, and 6 exchanges with one surface atom, of which DFT followed the lowest if it came within about 0.6 eV of the hops. Every energy here is DFT's, but which sites a saddle joins, and the stability of each point in other directions, rest on that corrected potential. An exchange that DFT didn't follow can still end far below the adatom's lowest site.", "left_out": "The energies have no zero-point or thermal part, and no spin–orbit coupling. The cell is neutral, and the surface has no defects but those named."}, "known_errors": ["Against 87 measured barriers on flat faces, mostly of metals, r²SCAN+rVV10's median error is 26% (0.08 eV), more often too high than too low, which misses our mark of 20%. Between cases that share an adatom or a substrate and differ by over 0.1 eV, it has the right order in 169 of 186 pairs, with a mean error of 47% of the mean difference. The measurements have errors too, and those of different laboratories sometimes differ severalfold. On the 67 that all three have, the median errors are 25% in r²SCAN+rVV10, 26% in PBEsol and 19% in RPBE.", "Against 26 measured adsorption energies of metal atoms, nearly all on metals, r²SCAN+rVV10's median error is 26% (0.53 eV; always guessing the measured median gives 15%), and it binds too strongly in 21. That misses our mark of 10%.", "A harder search from other starts, begun on another potential, was made for 24 random cases of this sort. It changed none of 31 barriers by over 0.03 eV, and 2 more had a value in only one of the searches. Rearranged structures are only met by chance, and it met one over 0.1 eV below the usual search's lowest in 1 of those cases. In one its lowest site was 1.6 eV (20%) higher.", "In 15 random cases on flat metals, two more layers with a finer k-mesh and more vacuum changed barriers by a mean of 0.01 eV (2% of their mean size) and at most 0.03 eV, and adsorption energies by a mean of 0.04 eV (1% or less of their mean size) and at most 0.14 eV. In 1 case the larger cell gave no barrier. In one more the two cells' lowest sites were unlike structures, 2.8 eV apart.", "In 11 random cases on flat metals, a wider cell changed barriers by a mean of 0.01 eV (3% of their mean size) and at most 0.07 eV, and adsorption energies by a mean of 0.04 eV (1% of their mean size) and at most 0.11 eV. In one more the two cells' lowest sites were unlike structures, 1.1 eV apart."], "meanings": "An adsorption energy is from the clean slab and the free atom, and is negative where the atom binds. A barrier for hopping is the highest saddle on the lowest route that was found from the adatom's lowest site to a copy of it, less that site's energy. A structure counts as rearranged, and not as a site, if an atom of the slab has left its place, or if the adatom lies over 2 Å below where it would touch the slab from above (by covalent radii).", "doubts": ["Some of these results are doubtful; see the notes after them."], "energies_eV": {"barrier for hopping, in the easiest direction": {"PBEsol": 0.018, "r²SCAN+rVV10": 0.075, "RPBE": 0.003}, "adsorption energy": {"PBEsol": -5.251, "r²SCAN+rVV10": -4.999, "RPBE": -4.349}}, "agreement_between_methods": ["The barrier for hopping spans 0.072 eV among these 3 methods, or 225% of their mean size.", "The adsorption energy spans 0.902 eV among these 3 methods, or 19% of their mean size.", "They agree on the sign of each energy that more than one of them gives."], "rates_per_second": {"about": "At 25, 100, 250 and 400 °C, for crossing one copy of that saddle from the site that its barrier counts from, by transition-state theory with no tunnelling or recrossing. Every method takes PBEsol's prefactors, which treat the adatom alone, on a held slab, as a quantum harmonic oscillator. The prefactors haven't been checked against measurements, and an error of 0.1 eV in a barrier changes a rate 49-fold at 25 °C and 5.6-fold at 400 °C.", "hopping, in the easiest direction": {"prefactor": "4.3e11, 4.3e11, 4.3e11, 4.3e11 (from vibrations of 0.5, 0.9 and 4.7 THz at the site, and 1.1 and 4.7 THz across the saddle)", "note": "The barrier is under 3 kT from 25 °C in PBEsol, r²SCAN+rVV10 and RPBE. The motion is then no longer by separate hops, and the rate is only a scale.", "PBEsol": "2.2e11, 2.5e11, 2.9e11, 3.2e11", "r²SCAN+rVV10": "2.3e10, 4.2e10, 8.2e10, 1.2e11", "RPBE": "3.9e11, 4.0e11, 4.1e11, 4.1e11", "fastest_over_slowest": "16, 9.4, 4.9, 3.5"}}, "routes_in_PBEsol": {"barrier for hopping, in the easiest direction": "Routes of this height span the whole plane. On the corrected potential one of them has 2 moves, of 1.2 and 1.4 Å, and advances by (2.6, 0.0) Å."}, "sites_and_saddles_in_PBEsol": {"lowest site": {"place": "the site atop an atom", "nearest_neighbours_A": "1 V at 2.43", "height_over_the_clean_slab's_outermost_atom_A": 2.22, "most_displaced_atom_of_the_slab": "V, by 0.21 Å", "adatom's_Bader_charge_e": 0.92, "adatom's_Hirshfeld_moment_muB": 0.0, "change_in_the_work_function_eV": -1.26, "atoms_around_the_adatom_A": "Y 0.00 0.00 0.00; V 0.00 -0.02 -2.43; V -0.92 2.40 -2.19; V 2.58 -0.07 -2.18; V -2.59 0.04 -2.18; V 0.91 -2.44 -2.18; V 1.63 2.30 -2.15; V -1.65 -2.34 -2.15"}, "saddle of the hop": {"energy_over_the_lowest_site_eV": 0.018, "place": "a short bridge", "nearest_neighbours_A": "1 V at 2.67, 1 V at 2.76", "height_over_the_clean_slab's_outermost_atom_A": 2.24, "most_displaced_atom_of_the_slab": "V, by 0.16 Å", "adatom's_Bader_charge_e": 0.92, "adatom's_Hirshfeld_moment_muB": 0.0, "change_in_the_work_function_eV": -1.26, "adatom's_rough_share_of_the_motion_along_the_path": 0.95, "atoms_around_the_adatom_A": "Y 0.00 0.00 0.00; V -1.24 0.06 -2.37; V 1.48 -0.06 -2.33; V -0.24 -2.35 -2.20; V 0.50 2.33 -2.19; V -2.02 2.45 -2.18; V 2.27 -2.44 -2.18"}}, "in_the_other_searches": {"r²SCAN+rVV10": {"lowest site": {"place": "0.6 Å from a long bridge (the lattice's own site)", "nearest_neighbours_A": "1 V at 2.64, 1 V at 3.03, 1 V at 3.11, 1 V at 3.14", "size_of_the_adatom's_moment_muB": 0.01}, "saddle of the easiest hop": {"place": "0.5 Å from a long bridge (the lattice's own site)", "nearest_neighbours_A": "1 V at 2.64, 1 V at 3.04, 1 V at 3.11", "size_of_the_adatom's_moment_muB": 0.02}}}, "clean_surface": {"work_function_eV": {"PBEsol": 4.88, "r²SCAN+rVV10": 4.93, "RPBE": 4.61}, "top_layer's_d_band_centre_from_the_Fermi_level_eV": {"PBEsol": {"V": 0.76}}, "largest_Hirshfeld_moment_of_an_atom_muB": {"PBEsol": 0.0, "r²SCAN+rVV10": 1.69, "RPBE": 0.61}}, "free_atom": {"moment_muB": {"PBEsol": 1.0, "r²SCAN+rVV10": 1.0, "RPBE": 1.0}}, "notes_on_the_results": {"doubts": ["The clean slab is magnetic in r²SCAN+rVV10 (up to 1.69 μB on an atom) and RPBE (up to 0.61 μB on an atom), but not in PBEsol. That magnetism may be an error of the functional, which its values then carry."]}, "run_times": ["r²SCAN+rVV10 relaxation of a bulk metal in the DFT code (1 atoms): 10 s on 8 vCPUs (AMD EPYC).", "r²SCAN+rVV10 relaxation of a clean slab (64 atoms): 3,314 s on 16 vCPUs (AMD EPYC).", "PBEsol relaxation of a bulk metal in the DFT code (1 atoms): 11 s on 8 vCPUs (AMD EPYC).", "PBEsol relaxation of a clean slab, 2 runs (64 atoms): 143 to 254 s each on 16 vCPUs (AMD EPYC).", "search for sites and paths on the learned potential PET-OMat-S v1.0.0 (65 atoms): 226 s on 8 vCPUs (Intel Xeon).", "PBEsol single points that steer the search in the DFT code, 5 runs (65 atoms): 11 to 19 s each on one H100.", "search for sites and paths on the learned potential PET-MAD-S v1.6.0, corrected to the DFT points so far, 9 runs (65 atoms): 124 to 893 s each on 8 vCPUs (AMD EPYC, Intel Xeon).", "PBEsol points that settle a minimum, and its search for lower states, in the DFT code, 3 runs (65 atoms): 30 to 41 s each on one H100.", "PBEsol points that settle a saddle, and its search for lower states, in the DFT code, 4 runs (65 atoms): 40 to 55 s each on one H100.", "PBEsol single point of a clean slab, with the search for lower states, in the DFT code (64 atoms): 211 s on 16 vCPUs (AMD EPYC).", "PBEsol states of a free atom in the DFT code (1 atoms): 35 s on 8 vCPUs (Intel Xeon).", "PBEsol single points for the adatom's vibrations in the DFT code, 2 runs (65 atoms): 22 to 26 s each on one H100.", "r²SCAN+rVV10 single point of a clean slab, with the search for lower states, in the DFT code (64 atoms): 367 s on 16 vCPUs (AMD EPYC).", "r²SCAN+rVV10 states of a free atom in the DFT code (1 atoms): 132 s on 8 vCPUs (Intel Xeon).", "r²SCAN+rVV10 points that settle a minimum, and its search for lower states, in the DFT code, 4 runs (65 atoms): 57 to 102 s each on one H100.", "r²SCAN+rVV10 points that settle a saddle, and its search for lower states, in the DFT code, 14 runs (65 atoms): 49 to 131 s each on one H100.", "r²SCAN+rVV10 single points that steer the search in the DFT code, 23 runs (65 atoms): 19 to 44 s each on one H100.", "search for sites and paths on the learned potential PET-MAD-S v1.6.0, corrected to the DFT points so far, 3 runs (65 atoms): 228 to 478 s each on 16 vCPUs (AMD EPYC, Intel Xeon).", "RPBE relaxation of a bulk metal in the DFT code (1 atoms): 10 s on 8 vCPUs (AMD EPYC).", "RPBE relaxation of a clean slab, 2 runs (64 atoms): 353 to 383 s each on 16 vCPUs (AMD EPYC).", "RPBE single point of a clean slab, with the search for lower states, in the DFT code (64 atoms): 347 s on 16 vCPUs (AMD EPYC).", "RPBE states of a free atom in the DFT code (1 atoms): 20 s on 8 vCPUs (AMD EPYC).", "RPBE points that settle a minimum, and its search for lower states, in the DFT code, 3 runs (65 atoms): 43 to 115 s each on one H100.", "RPBE points that settle a saddle, and its search for lower states, in the DFT code (65 atoms): 59 s on one H100."]}